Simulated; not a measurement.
{"formula": "CaTiSi2O7", "space_group": "C2", "property": "dielectric response", "method": {"name": "r²SCAN perturbation theory, at 0 K", "program": "dft", "known_error": "In our tests against measurements, in r²SCAN, electronic permittivities under 5, in transition metals' compounds, were typically 10% off (4 crystals), and static ones under 20 were 4% off (85, mostly measured at room temperature)."}, "notes": ["The indices and the reflectance, at normal incidence, hold well below the gap and above the vibrations, and the polarisability is by Clausius and Mossotti's relation. A single permittivity is a mean over directions, and the single index and the reflectance follow from the mean electronic permittivity. The principal indices are listed lowest first, and the birefringence is their spread.", "Tensors have x along a and y in the plane of a and b, and a Born tensor is that of the atom at its site's listed position, with a row for each direction of the field. An element's sites are numbered in the structure's order.", "The listed frequencies are harmonic, at Γ and transverse, with each degenerate set given once. Stability away from Γ wasn't calculated.", "The static permittivity is for a cell that keeps its shape, so it leaves out any part from a piezoelectric strain.", "The remaining notes are on the crystal's structure and ground state.", "In a wide-gap oxide of Ti, V, Nb, Ta, Mo or W, the gap in r²SCAN is typically 0 to 15% below the measured edge of absorption, by our tests."], "values": {"static_permittivity": 16.4, "electronic_permittivity": 3.63, "ionic_permittivity": 12.8, "refractive_index": 1.91, "principal_refractive_indices": [1.879, 1.913, 1.925], "birefringence": 0.047, "reflectance_below_the_gap": 0.097, "electronic_polarisability_Å3_per_formula_unit": 14.0, "static_permittivity_tensor": [[23.4, 0, -3.7], [0, 11.5, 0], [-3.7, 0, 14.3]], "electronic_permittivity_tensor": [[3.68, 0, 0.06], [0, 3.66, 0], [0.06, 0, 3.55]], "born_charges_e": [{"site": "Ca", "mean": 2.47, "tensor": [[2.74, 0, 0.28], [0, 2.61, 0], [0.16, 0, 2.05]]}, {"site": "Ti", "mean": 5.24, "tensor": [[5.53, 0, 0.12], [0, 5.22, 0], [0.31, 0, 4.96]]}, {"site": "Si", "mean": 3.85, "tensor": [[3.77, -0.86, -0.01], [-0.52, 3.7, -0.61], [-0.06, -0.2, 4.08]]}, {"site": "O1", "mean": -2.05, "tensor": [[-3.05, 0, 0.43], [0, -1.48, 0], [0.56, 0, -1.61]]}, {"site": "O2", "mean": -2.17, "tensor": [[-1.67, -0.3, -0.68], [-0.34, -2.17, -0.5], [-0.76, -0.48, -2.67]]}, {"site": "O3", "mean": -2.27, "tensor": [[-1.8, 0.94, -0.52], [0.84, -2.93, 1.25], [-0.55, 1.18, -2.1]]}, {"site": "O4", "mean": -2.23, "tensor": [[-2.91, -0.53, 0.79], [-0.38, -1.77, 0.56], [0.85, 0.6, -2.02]]}], "infrared_active_frequencies_cm-1": [67, 159, 167, 197, 217, 231, 272, 285, 319, 327, 344, 380, 388, 391, 413, 449, 468, 482, 526, 543, 561, 596, 676, 846, 856, 880, 941, 949, 987, 996], "permittivity_that_each_adds": [4.75, 0.05, 0.14, 0.03, 0.02, 0.18, 2.29, 0.57, 0.06, 0.84, 1.21, 0.59, 0.09, 0.04, 0.05, 0.02, 0.22, 0.05, 0.0, 0.01, 0.06, 0.32, 0.03, 0.26, 0.41, 0.12, 0.32, 0.01, 0.0, 0.05], "other_optical_frequencies_cm-1": [], "highest_polar_longitudinal_frequency_cm-1": 1106}, "structure": {"cell": {"a": 6.72, "b": 8.293, "c": 4.595, "beta": 100.71}, "sites": [["Ca", "2a", 0, 0, 0], ["Ti", "2a", 0, 0.602, 0], ["Si", "4c", 0.2143, 0.2764, 0.4229], ["O", "2b", 0, 0.2046, 0.5], ["O", "4c", 0.1246, 0.7859, 0.2725], ["O", "4c", 0.1714, 0.4449, 0.2384], ["O", "4c", 0.2207, 0.6378, 0.7932]], "relaxed_in": "r²SCAN", "starting_structure": "a calculated one from the Alexandria database"}, "ground_state": {"method": "r²SCAN", "program": "dft", "energy_above_hull_meV_per_atom": 29, "magnetic_order": "none"}, "notes_on_the_results": {"notes": ["Of the 12.8 that the ions add to the mean permittivity, 4.75 comes from the vibration at 67 cm⁻¹ (kinetic energy 78% Ca and 14% O), 2.29 from that at 272 cm⁻¹ (47% Ti and 45% O) and 1.21 from that at 344 cm⁻¹ (61% O, 24% Ti and 11% Ca). The polar vibrations' mean frequency, weighted by what each adds and taken over inverse squares, is 106 cm⁻¹.", "The lowest optical vibration's kinetic energy is 78% Ca and 14% O, and the highest one's 89% O and 11% Si."]}, "run_times": {"this_property": ["r²SCAN DFPT Γ-point phonons, permittivity and Born charges with their ground state (11 atoms, 75 k-points, further k-points of its own for the field's response): 16 s on 16 vCPUs (AMD EPYC)."]}}